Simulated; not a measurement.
{"formula": "SrLa2S2F4", "space_group": "I4/mmm", "property": "point defect", "of": {"defect": "Mg on La's site"}, "method": {"name": "HSE06 supercell at one k-point, with the atoms held where r²SCAN left them after a search in PBEsol, and corrected for its size", "program": "VASP 6.6.1, with our DFT code for the band gap and the permittivities, and pydefect 0.10.1 for the correction"}, "notes": ["Charges from +1 to −1 were calculated, in a supercell of 81 atoms whose images lie 12.2 Å apart. There, at one mean-value k-point, away from Γ, VASP relaxed eight defect structures with PBEsol, and then, with r²SCAN, the best at each charge that the defect held. A relaxation stops, often at its first step in the second functional, once it is predicted to gain under 4 meV more in the first or 8 meV in the second, and that gain is counted. One that runs out of steps may have up to 50 meV left. The size correction (after Kumagai and Oba) uses a static permittivity of 11.3 to 14.9 by axis.", "Only the nearest neighbours are listed, so longer bonds may be left out.", "The remaining notes are on the crystal's structure and ground state.", "The gap in r²SCAN is typically 20 to 30% too narrow, by our tests."], "caution": "Some of these results are doubtful; see the notes after them.", "structure": {"cell": {"a": 4.062, "c": 19.747}, "sites": [["Sr", "2a", 0, 0, 0], ["La", "4e", 0, 0, 0.345], ["S", "4e", 0, 0, 0.1966], ["F", "8g", 0, 0.5, 0.0726]], "relaxed_in": "r²SCAN", "starting_structure": "a calculated one, made by putting other elements into a structure from the Materials Project or the Crystallography Open Database and relaxing it with the learned potential PET-OMat"}, "values": {"host_band_gap_eV": 2.75, "stable_charges": [0, -1], "further_charges_may_be_stable": true, "transition_levels": [{"charges": "0/-1", "above_valence_band_eV": null, "below_conduction_band_eV": null}]}, "ground_state": {"method": "r²SCAN", "program": "our DFT code", "energy_above_hull_meV_per_atom": 1, "magnetic_order": "none"}, "notes_on_the_results": {"notes": ["VASP then ran HSE06 on two of the defect's structures and on the perfect cell, with the atoms held. Those are the states that were stable in r²SCAN or might become so, and the hybrid hasn't tested any other charge. The valence-band top is the perfect cell's highest level, moved by r²SCAN's step from its k-point to the true top, and the gap of 2.7 eV is HSE06's by our DFT code.", "As the Fermi level rises through the gap, the defect's charge goes from 0 to −1. (0/−1) isn't settled: at a charge of 0, not every starting structure settled in the search for a distortion that traps its hole. It isn't known whether the defect can turn positive.", "Counting from the valence-band top, the study from r²SCAN's energies, in the same gap, has (0/−1) not settled.", "At a charge of −1, it has 5 S at 2.36 to 2.72 Å, where La had 4 F at 2.60 Å and 5 S at 2.93 to 2.99 Å (of which 4 F are now 3.56 to 3.65 Å away), and lies 0.8 Å off the site.", "In HSE06 some of the charge is in a band at a charge of 0, so that state is left out.", "Much of the conduction-band bottom lies on La, whose 4f levels r²SCAN misplaces, so the defect's levels are less sure than usual.", "These further numbers aren't settled. A state at a charge of 0 isn't counted, since some of the charge is in a band. If it is counted, then by HSE06's own states, at 0 and −1, (0/−1) lies 0.19 eV above the valence-band top. The energy of so spread a hole depends on the cell. At its one k-point, the perfect crystal's highest filled level lies 0.03 eV below the valence-band top, and the hole gains up to 0.09 eV by exchange with itself.", "HSE06 often makes so wide a gap too narrow, by a few tenths of an eV or, in the widest, by over 2 eV, so levels may lie further from one edge or both than is given, and one just inside the true gap may be missed."], "on_the_method": {"known_error": "Only two deep acceptors' levels were checked, which were 0.06 and 0.13 eV deeper than measured."}}, "run_times": {"this_property": ["Our DFT code, r²SCAN single point (9 atoms, 64 k-points): 6 s on 4 vCPUs (Intel Xeon).", "Our DFT code, HSE06 single point with band energies (9 atoms, 64 k-points, bands at 1 k-point): 9.2 min on 16 vCPUs (Intel Xeon).", "Our DFT code, r²SCAN single point with band energies (9 atoms, 147 k-points, bands at 4 k-points): 8 s on 4 vCPUs (Intel Xeon).", "Our DFT code, r²SCAN DFPT Γ-point phonons, permittivity and Born charges with their ground state (9 atoms, 100 k-points, further k-points of its own for the field's response): 20 s on 16 vCPUs (AMD EPYC).", "pydefect, finite-size charge corrections, 13 runs: 2 to 4 s each on 4 vCPUs, summing to 34 s.", "Its runs, timed or not, include those on the perfect crystal, and the semilocal search for the defect's structures."]}}